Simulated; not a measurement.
{"formula": "NiSO4", "space_group": "Pmn2_1", "property": "band gap", "method": {"name": "HSE06, without phonons or spin–orbit coupling", "program": "dft", "known_error": "In our tests on 44 magnetic insulators of 3d metals, HSE06 missed the measured gap, mostly an edge of absorption, by 0.7 eV on average, and was usually too wide."}, "notes": ["Whether the gap is direct is judged in the zone of the magnetic cell, which is twice as large as the crystal's primitive cell and folds its bands.", "Excitations within a partly filled d shell can absorb light far below this gap.", "The remaining notes are on the crystal's structure and ground state.", "r²SCAN+U can choose the wrong magnetic order, or give one to a crystal that really has none."], "values": {"band_gap_eV": 5.28, "gap_type": "indirect", "least_direct_gap_eV": 5.38, "sizes_of_the_largest_moments_within_atomic_spheres_μB": {"Ni": 1.75}}, "measured": ["Measured on NiSO4 (CrVO4 type, Cmcm): ordered moment 2.1 μB (for Ni, neutron diffraction)."], "structure": {"cell": {"a": 5.761, "b": 4.707, "c": 4.63}, "sites": [["Ni", "2a", 0, 0.0564, 0], ["S", "2a", 0, 0.6605, 0.4206], ["O", "2a", 0, 0.3658, 0.3295], ["O", "2a", 0, 0.6925, 0.734], ["O", "4b", 0.204, 0.8164, 0.2895]], "relaxed_in": "r²SCAN+U (U = 2.4 eV on Ni)", "starting_structure": "a calculated one from the Open Quantum Materials Database"}, "ground_state": {"method": "r²SCAN+U", "program": "dft", "energy_above_hull_meV_per_atom": 49, "band_gap_eV": 4.02, "magnetic_order": "antiferromagnetic"}, "notes_on_the_results": {"notes": ["The remaining notes are on the crystal's structure and ground state.", "The crystal lies 49 meV per atom above another structure of this formula, a measured one (COD 2310561) in space group Cmcm."]}, "run_times": {"this_property": ["HSE06 single point with band energies (24 atoms, 24 k-points, bands at 5 k-points, spin-polarised): 41 s on 16 vCPUs (AMD EPYC)."]}}